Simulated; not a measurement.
{"formula": "Zr5Pd3", "space_group": "Pmmm", "property": "Bader charges", "method": {"name": "r²SCAN, with Bader's analysis of an all-electron density by linearised augmented plane waves (LAPW), on the structure that was relaxed by PAW", "program": "The DFT code, after a first analysis in the DFT code", "known_error": "LAPW is used since a first analysis by PAW showed a very flat density between the atoms. There a small change of the density can create, remove or multiply the electrons outside the atoms, and the DFT code warns that even a small error or strain can change an atom's charge by over 1 e. We give no figure for LAPW's own error, and these values are for one functional, one volume and one k-mesh, and for its default basis. A larger basis can still change or remove a faint maximum."}, "notes": ["Sites are numbered by element in the order of the structure's list, and are given only where an element's atoms differ by 0.05 e or more.", "A Bader charge is not an oxidation state: in a salt it's usually smaller, and in an alloy it also counts how the atoms share the space.", "Our own script averages the atoms' charges, and gives any maximum of the density on a bond between two like atoms of a non-metal or metalloid to those atoms.", "Electrons between the atoms, as in an electride, count as an atom's unless the density has a maximum there."], "caution": "The crystal's structure or ground state is in some doubt; see the notes after the results.", "values": {"mean_charges_e": {"Zr": 0.98, "Pd": -1.5}, "charges_of_unlike_sites_e": {"Zr1": 1.47, "Zr2": 0.8, "Zr3": 0.89, "Zr4": 0.88, "Pd1": -1.52, "Pd2": -1.55, "Pd3": -1.44}, "mean_basin_volumes_Å3": {"Zr": 17.3, "Pd": 23.1}, "electrons_outside_the_atoms_per_formula_unit": 0.41}, "structure": {"cell": {"a": 3.287, "b": 6.562, "c": 14.621}, "sites": [["Zr", "2m", 0, 0.2324, 0], ["Zr", "2s", 0.5, 0, 0.3781], ["Zr", "2t", 0.5, 0.5, 0.3857], ["Zr", "4u", 0, 0.2571, 0.2388], ["Pd", "2n", 0, 0.2402, 0.5], ["Pd", "2s", 0.5, 0, 0.1335], ["Pd", "2t", 0.5, 0.5, 0.1074]], "relaxed_in": "r²SCAN", "starting_structure": "a calculated one from the Alexandria database"}, "ground_state": {"method": "r²SCAN", "program": "dft", "energy_above_hull_meV_per_atom": 33, "magnetic_order": "antiferromagnetic", "kind_of_order_is_decided_in_this_method": false}, "notes_on_the_results": {"notes": ["The density has maxima away from the nuclei, whose 0.41 electrons per formula unit belong to no atom.", "Those maxima are faint: on the way to a nearby nucleus the density falls by at most 0.086%. The charges of a formula unit's atoms add up to the electrons outside the atoms, and so depend on them too.", "Without the faint maxima, the charge of one of Zr's sites would be about 0.11 e lower, by a rough estimate that shares each maximum equally among its nearest atoms.", "No other run in this record confirms LAPW's figures.", "The LAPW run was spin-polarised, and its cell of 32 atoms ended with an absolute magnetisation of 2.87 μB, for the first analysis's 2.86.", "The remaining notes are on the crystal's structure and ground state.", "The crystal's relaxation began in space group P4/mmm with 8 atoms in the primitive cell, and didn't keep that symmetry.", "The magnetic order is undecided, since the lowest states are too close to rank with confidence. DFT often gives a metal weak moments that the real one lacks, so this one's may not be real.", "Against the structure on which the magnetic orders were first compared, the lowest one's relaxation shifts atoms by up to 0.25 Å."]}, "run_times": {"this_property": ["r²SCAN single point with Bader charges (32 atoms, 144 k-points, spin-polarised): 3.0 min on 16 vCPUs (AMD EPYC).", "r²SCAN all-electron LAPW single point with Bader charges (32 atoms, 144 k-points, spin-polarised): 8.4 min on 16 vCPUs (Intel Xeon).", "Together these used 3.0 vCPU-hours."]}}